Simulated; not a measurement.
{"formula": "Cu6Sn5", "space_group": "C2/c", "property": "the elastic constants, and the bulk, shear and Young's moduli", "method": {"name": "small strains, starting from the crystal as relaxed in PBE+D3", "program": "our DFT code", "run_in": "PBE+D3", "as_run": ["Our DFT code strained the relaxed crystal, in PBE+D3."], "in_general": "The cell is strained slightly along each independent direction, its atoms are relaxed, and the elastic constants are read from the stresses, in the ground state's own method and magnetic order. The moduli are Hill's means for a dense polycrystal at 0 K. They say how a perfect crystal gives at first, and nothing of when it yields or breaks. Our DFT code, VASP or ABINIT gives the forces and stresses, and our own scripts fit the constants to them. Outside our DFT code they also relax the atoms, and they correct VASP's stress for its cutoff."}, "notes": ["Our DFT code strained the relaxed crystal, in PBE+D3."], "values": {"bulk_modulus_in_GPa": 94, "shear_modulus_in_GPa": 42, "Young's_modulus_in_GPa": 109}, "structure": {"cell": {"a": 10.941, "b": 7.256, "c": 9.796, "beta": 98.67}, "sites": [["Cu", "4a", 0, 0, 0], ["Cu", "4e", 0, 0.1591, 0.25], ["Cu", "8f", 0.1017, 0.4709, 0.2035], ["Cu", "8f", 0.1934, 0.0051, 0.8899], ["Sn", "4e", 0, 0.7975, 0.25], ["Sn", "8f", 0.1082, 0.337, 0.4722], ["Sn", "8f", 0.2144, 0.1538, 0.1421]], "relaxed_in": "PBE+D3", "starting_structure": "a measured one from the Crystallography Open Database"}, "notes_on_the_results": {"notes": ["Elastic constants in GPa (atoms relaxed under strains of about 2%, x along a and y in the plane of a and b): C₁₁ = 160, C₁₂ = 65.5, C₁₃ = 60.4, C₂₂ = 153, C₂₃ = 68.3, C₃₃ = 145, C₄₄ = 35.2, C₅₅ = 45.2, C₆₆ = 42.3, C₁₅ = −6.6, C₂₅ = 6.0, C₃₅ = −0.5, C₄₆ = −1.6.", "A polycrystal, by Hill's mean: bulk modulus 94.0 GPa, shear modulus 41.7 GPa, Young's modulus 109 GPa, Poisson's ratio 0.31."]}, "run_times": {"this_calculation": ["Our DFT code, PBE+D3 relaxation in a fixed cell for the elastic constants, 8 runs (22 atoms, 384 k-points): from 1.9 min (4 steps) to 6.1 min (5 steps) on 16 vCPUs (AMD EPYC), summing to 29 min."]}}